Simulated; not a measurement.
{"formula": "C40H28N2NiO6", "space_group": "P-1", "property": "relaxed structure and formation energy", "method": {"name": "r²SCAN+rVV10", "program": "dft", "known_error": "On molecular and organic crystals with hydrogen in our tests, none with a Hubbard U, it put 14 formation energies 0.1 eV per atom below their measured enthalpies, and made volumes 5% too small, on average. Its competing phases and elements may have used any of our builds. Put on one zero, their energies agreed within 0.13 meV per atom in nine of ten, but about one magnetic run in fifty ended in another state."}, "notes": ["The hull is built from a list of measured and predicted phases of these elements, in the same method. Most of those were relaxed by a learned potential and then loosely by DFT, which in a few left the potential's cell as it was.", "In our tests the cohesive energies of 22 transition metals missed by 0.4 eV per atom on average, and a compound carries its elements' errors in proportion.", "The formation energy leaves out zero-point energy, which matters with so much hydrogen.", "The cohesive energy is relative to free atoms, and not to free molecules.", "An organic compound can lie far above the hull and still keep, since its bonds change only over high barriers.", "The groups are judged by their atoms' distances, and leave out bonds to metals.", "A label such as H1 counts that element's sites, in the structure's order.", "The formation energy is relative to N₂ molecules, H₂ molecules, ferromagnetic fcc Ni, graphite and O₂ molecules.", "Our list of phases has no other structure of this formula, so none was compared.", "Without a U, the gap in r²SCAN+rVV10 of a compound with moments on an open d shell can be several times too narrow.", "r²SCAN+rVV10 can choose the wrong magnetic order, or give one to a crystal that really has none."], "caution": "Some of these results are doubtful; see the notes after them.", "structure": {"cell": {"a": 7.965, "b": 9.947, "c": 10.823, "alpha": 113.84, "beta": 96.99, "gamma": 106.4}, "sites": [["N", "2i", 0.2447, 0.061, 0.9384], ["H", "2i", 0.0246, 0.5748, 0.8999], ["H", "2i", 0.0562, 0.1143, 0.7186], ["H", "2i", 0.0869, 0.927, 0.5187], ["H", "2i", 0.1092, 0.3639, 0.926], ["H", "2i", 0.1779, 0.7225, 0.5445], ["H", "2i", 0.2107, 0.8296, 0.8146], ["H", "2i", 0.3043, 0.2971, 0.06], ["H", "2i", 0.2769, 0.8274, 0.1241], ["H", "2i", 0.3399, 0.0453, 0.3991], ["H", "2i", 0.4082, 0.5905, 0.7286], ["H", "2i", 0.3847, 0.6183, 0.9724], ["H", "2i", 0.459, 0.5657, 0.1862], ["H", "2i", 0.508, 0.1635, 0.6497], ["H", "2i", 0.5108, 0.8925, 0.7636], ["Ni", "1a", 0, 0, 0], ["C", "2i", 0.0189, 0.2055, 0.7057], ["C", "2i", 0.0001, 0.5356, 0.1907], ["C", "2i", 0.0487, 0.3466, 0.8227], ["C", "2i", 0.0619, 0.8174, 0.4263], ["C", "2i", 0.0836, 0.5583, 0.3237], ["C", "2i", 0.1164, 0.2899, 0.2382], ["C", "2i", 0.1136, 0.702, 0.4412], ["C", "2i", 0.142, 0.4403, 0.3416], ["C", "2i", 0.1833, 0.1887, 0.2798], ["C", "2i", 0.2829, 0.2511, 0.4227], ["C", "2i", 0.3039, 0.4047, 0.5176], ["C", "2i", 0.3021, 0.9507, 0.8561], ["C", "2i", 0.3567, 0.2121, 0.9953], ["C", "2i", 0.3583, 0.1646, 0.4725], ["C", "2i", 0.3964, 0.4718, 0.6586], ["C", "2i", 0.412, 0.8572, 0.1087], ["C", "2i", 0.4501, 0.2302, 0.6115], ["C", "2i", 0.4704, 0.9865, 0.8292], ["C", "2i", 0.4686, 0.3841, 0.7045], ["C", "2i", 0.4715, 0.7422, 0.0247], ["O", "2i", 0.0339, 0.2321, 0.1065], ["O", "2i", 0.1531, 0.0495, 0.1887], ["O", "2i", 0.2345, 0.4935, 0.4773]], "relaxed_in": "r²SCAN+rVV10", "before_relaxation": {"source": "a measured one from the Crystallography Open Database", "space_group": "P-1", "cell": {"a": 8.128, "b": 10.174, "c": 11.191, "alpha": 115.19, "beta": 97.27, "gamma": 105.55}, "sites": [["N", "2i", 0.2421, 0.0623, 0.94], ["H", "2i", 0.0145, 0.5655, 0.8848], ["H", "2i", 0.0395, 0.1331, 0.7103], ["H", "2i", 0.0845, 0.904, 0.5059], ["H", "2i", 0.09, 0.3688, 0.9059], ["H", "2i", 0.1675, 0.7131, 0.5299], ["H", "2i", 0.2289, 0.8466, 0.8208], ["H", "2i", 0.3054, 0.2898, 0.0476], ["H", "2i", 0.3147, 0.8297, 0.1276], ["H", "2i", 0.3399, 0.0598, 0.4029], ["H", "2i", 0.406, 0.573, 0.7138], ["H", "2i", 0.4178, 0.637, 0.9902], ["H", "2i", 0.4726, 0.572, 0.2125], ["H", "2i", 0.4941, 0.172, 0.6323], ["H", "2i", 0.4988, 0.9073, 0.7735], ["Ni", "1a", 0, 0, 0], ["C", "2i", 0.0082, 0.2137, 0.7014], ["C", "2i", 0.0078, 0.531, 0.196], ["C", "2i", 0.0377, 0.3527, 0.8166], ["C", "2i", 0.0658, 0.808, 0.4257], ["C", "2i", 0.0857, 0.5526, 0.3244], ["C", "2i", 0.1141, 0.2859, 0.2386], ["C", "2i", 0.114, 0.6948, 0.4401], ["C", "2i", 0.1412, 0.4342, 0.3403], ["C", "2i", 0.1805, 0.1858, 0.2771], ["C", "2i", 0.2791, 0.2494, 0.4183], ["C", "2i", 0.3, 0.4004, 0.5117], ["C", "2i", 0.3025, 0.9542, 0.8602], ["C", "2i", 0.3462, 0.2102, 0.992], ["C", "2i", 0.353, 0.1645, 0.4656], ["C", "2i", 0.3926, 0.4686, 0.6502], ["C", "2i", 0.4291, 0.8577, 0.1114], ["C", "2i", 0.4437, 0.2305, 0.6007], ["C", "2i", 0.4625, 0.9888, 0.8321], ["C", "2i", 0.4632, 0.3829, 0.6929], ["C", "2i", 0.4892, 0.7453, 0.0305], ["O", "2i", 0.0319, 0.2271, 0.1091], ["O", "2i", 0.1511, 0.049, 0.187], ["O", "2i", 0.2322, 0.4893, 0.4744]]}}, "values": {"formation_energy_eV_per_atom": -0.12, "energy_above_hull_meV_per_atom": 211, "cohesive_energy_eV_per_atom": 5.38, "band_gap_eV": 1.36, "gap_is_direct": false, "least_direct_gap_eV": 1.44, "density_g_per_cm3": 1.58, "volume_Å3_per_atom": 9.41, "magnetic_order": "ferromagnetic", "kind_of_order_is_decided_in_this_method": false, "net_moment_μB_per_formula_unit": 2.0, "covalent_groups_of_non_metals_per_formula_unit": {"C5H5N": 2, "C15H9O3": 2}, "dimensions_of_bonding": 0, "is_polar": false, "nearest_neighbours_Å": {"H–C": 1.08, "C–O": 1.26, "N–C": 1.34, "C–C": 1.38, "Ni–O": 2.04}, "neighbours": {"N": "2 C at 1.34 Å (118° apart) and 1 Ni at 2.14 Å", "H1, H2, H3, H4, H5, H6, H7, H8, H9, H10, H11, H12, H13 and H14": "1 C at 1.08 to 1.09 Å", "Ni": "4 O at 2.04 Å and 2 N at 2.14 Å [NiO₄N₂ octahedron, angles 81 to 99°]", "C1, C2, C3, C4, C7, C14, C15, C16, C17, C18, C19 and C20": "1 H at 1.08 to 1.09 Å and 2 C at 1.38 to 1.41 Å (C–C–C 118 to 121°)", "C5 and C10": "3 C at 1.40 to 1.45 Å", "C6, C8, C9 and C11": "1 O at 1.26 to 1.37 Å and 2 C at 1.39 to 1.45 Å", "C12 and C13": "1 H at 1.08 Å, 1 N at 1.34 Å and 1 C at 1.39 Å (N–C–C 123°)", "O1 and O2": "1 C at 1.26 to 1.30 Å and 1 Ni at 2.04 Å (C–O–Ni 111°)", "O3": "2 C at 1.34 and 1.37 Å (122° apart)"}, "lowest_mixture_of_other_formulas": [{"formula": "C", "share_of_atoms": 0.487}, {"formula": "NH3·H2O", "space_group": "Pbca", "share_of_atoms": 0.182, "formation_energy_eV_per_atom": -0.675}, {"formula": "CH4", "space_group": "I-43m", "share_of_atoms": 0.162, "formation_energy_eV_per_atom": -0.258, "structure_is_from": "the Materials Project"}, {"formula": "H2O", "space_group": "R-3", "share_of_atoms": 0.156, "formation_energy_eV_per_atom": -1.067, "structure_is_from": "the Materials Project"}, {"formula": "Ni", "share_of_atoms": 0.013}], "energy_above_that_mixture_meV_per_atom": 211}, "measured": ["Measured at 298 K: a = 8.128 Å, b = 10.174 Å, c = 11.191 Å, α = 115.19°, β = 97.27° and γ = 105.55° (Farina et al., Acta Crystallographica C, 1995; COD 2003805). The relaxed volume is 6.5% smaller. In the measured cell, the relaxed fractional coordinates put every atom but H within 0.16 Å of its measured place, and every H within 0.30 Å. A measured place of H is often rough, above all where it was found with X-rays, which hardly see H and put it too near the atom that it is bonded to."], "notes_on_the_results": {"notes": ["DFT reaches this structure both by itself and after a learned potential has taken the relaxation's first steps. No distortion of lower symmetry was looked for, except any that an order of spins or orbitals brings, so the crystal may be unstable against one.", "Its volume ends 7% smaller than in the measured structure from which it began. The calculation leaves out thermal and zero-point expansion.", "The strongest bonds, judged by their lengths, form separate NiC₄₀O₆N₂H₂₈ groups, and the shortest contact between those is H–H at 2.23 Å. Between atoms other than H it is C–O at 3.14 Å.", "The magnetic order is undecided, since the lowest states are too close to rank with confidence. The spins lie 8.0 Å or more apart and hardly couple, so they would be paramagnetic at all but the lowest temperatures.", "The band gap runs from the top of the valence bands at the zone-boundary point k = (0.5, −0.5, 0.5) in the minority spin to the bottom of the conduction bands at the zone-boundary point k = (0, 0.5, −0.5) in the other. The least direct gap within one spin lies at the zone-boundary point k = (0, 0.5, 0). Here k is in the reciprocal axes of the conventional cell."]}, "run_times": {"relaxation_and_ground_state": ["The learned potential PET-OMat, first guess at the structure, which DFT may not use (77 atoms): 52 s on 4 vCPUs (Intel Xeon).", "r²SCAN+rVV10 single point, 18 runs: from 8 s (77 atoms, 12 k-points, light settings) to 1.7 min (77 atoms, 64 k-points, spin-polarised) on 16 vCPUs, summing to 7.5 min.", "r²SCAN+rVV10 relaxation, 6 runs (spin-polarised): from 37 s (77 atoms, 12 k-points, 9 steps) to 3.1 min (77 atoms, 12 k-points, 18 steps) on 16 vCPUs, summing to 11 min.", "r²SCAN+rVV10 single point with band energies, 2 runs (77 atoms, 64 k-points, spin-polarised): 81 s (bands at 38 k-points) and 2.0 min (bands at 64 k-points) on 16 vCPUs.", "Together these used 6.0 vCPU-hours."]}}